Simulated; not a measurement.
{"film": "amorphous In–Ga oxide (In:Ga = 1:1)", "defect": "an oxygen vacancy", "method": "Plane-wave PAW DFT in VASP 6.6.1, with the potentials In_d, Ga_d_GW, Zn, O and H, at 450 eV, in a periodic amorphous cell of about 72 metal atoms, made self-consistent at the one k-point (¼, ¼, ¼). Each run begins with a rough one in PBEsol, which in a charged cell gives a BRMIX warning, as it starts from neutral atoms. Every run is a single point at a structure that r²SCAN relaxed in our DFT code, in a cell that a learned potential had quenched. A defect's structure is a minimum from a search about one site. It needn't be the lowest there, nor its charge the stable one. The cell has one defect for about 100 O, and a uniform background cancels any charge. Its O are matched to the perfect film's by the least movement, which also names any vacant site, and a distance from the defect is from the nearest of that site and its H. r²SCAN and LAK are meta-GGAs, and HSE06 is a screened hybrid. A shift is a core electron's binding energy, as XPS sees it, less its element's mean in the perfect cell. An initial-state shift has no hole, and is that of the depth of r²SCAN's 1s level, for the metals too. A shift with the hole comes from the cost in total energy of taking an electron from one atom's O 1s, In 3d, Ga 2p or Zn 2p shell and out of the cell, while the valence electrons relax, without spin, and the atoms and the other core electrons are held. That cost less the 1s level's depth is set against its mean over eight O, or two atoms of that metal, drawn at random from the perfect cell, and the difference is added to the initial-state shift. A defect's cell is aligned with the perfect one on the levels of the half of the atoms that lie furthest from the defect. The atoms described are any hydroxyl's O, the nearest metal to any H on metal and, where electrons are trapped, the nearby metal or pair of metals whose spheres gain most s electrons in r²SCAN. Beside an H, those must also match the metals that hold the electrons in our DFT code. If that leaves no O or no metal, the most changed one is added, which is that within 4 Å whose 1s level the defect moves most, up or down. In, Ga and Zn count as bonded to O within 2.65, 2.35 and 2.5 Å, and to H within 2.45, 2.2 and 2.25, and H to O within 1.3.", "film's_making": "The film is modelled by 8 cubic, periodic and stoichiometric cells of 180 atoms, with no surface and no hydrogen of their own. A learned potential cooled each from a melt, at 10 K/ps from 1,900 to 700 K, at no pressure. r²SCAN relaxed the cells to zero pressure, though a cube keeps a shear stress of about 1 GPa, and aged them: it put a vacancy (neutral, and +2) or a proton at each O, or a hydride beside each metal atom, relaxed, undid that and relaxed again, and kept any form that was over 0.04 eV lower with no O–O or metal–metal bond. A wider search can still find lower ones. A sputtered or ALD film isn't made so, and its structure may differ.", "known_errors": "An initial-state shift can have the wrong sign beside a defect: in our first 450 or so defects, r²SCAN's hole added 0.4 to 1.0 eV at a hydroxyl, and took 0.3 to 1.0 eV from a metal with trapped electrons, 0.2 ± 0.1 from a hydride's metal and 0.1 ± 0.2 from an O beside a vacancy. Beside a charged defect that was alone, with no free carriers, the shifts would be roughly 0.2 eV higher for each positive charge and lower for each negative one, which can be 100% of them, and that isn't added. The few drawn atoms leave the zero of the shifts with a hole unsure by about 0.04 eV, or 8% of a shift of 0.5 eV. In five defects' cells, a cutoff of 600 eV or four k-points moved r²SCAN's shifts by at most 0.01 eV, or 2% of their mean size. Between gases, such shifts were within about 5% of those of PySCF with all electrons, though each metal had only two or three gases. No larger cell was tried, and no second code has repeated a film.", "lab_check": "Against hydroxyls' measured O 1s shifts in eight crystalline hydroxides and oxyhydroxides, r²SCAN's were 14% (0.16 eV) off on average, mostly too small, which passes our bar of 25%. LAK's and HSE06's were 12% off. In amorphous InGaZnO₄, ZnGa₂O₄ and ZnAl₂O₄, seven separations of O 1s from a metal's line, less the same in that metal's own oxide, were 92% (0.23 eV) off in r²SCAN, which misses that bar, though the sources themselves scatter by 0.1 to 0.3 eV. The shifts of metal–metal bonds in GaSe and InSe had the right sign and were 33% too small, but are too few for a test. No shift at a vacancy or a hydride was checked.", "series": "XPS shifts: oxygen vacancies in amorphous In–Ga oxide (In:Ga = 1:1)", "cell": {"name": "cell 4, site 108", "atoms_with_no_defect": "In36 Ga36 O108", "side_Å": 13.31, "film's_density_g/cm³": 6.02}, "charge": "+2", "metals_about_the_vacant_site_in_the_perfect_film": "In4", "atoms_within_4_Å_of_the_defect_or_described_below,_by_their_numbers_in_this_cell,_xyz_in_Å": "the vacant site: 0.00 0.00 0.00; O 132: -1.17 0.77 1.46; O 79: 1.08 -1.74 -0.06; O 163: 0.45 1.52 -1.33; In 18: 0.39 -0.73 1.90; In 1: 2.05 0.08 -0.91; O 158: 2.09 0.39 1.20; In 33: -1.23 2.17 -0.04; In 22: -0.28 -2.14 -1.59; O 165: 1.30 -1.01 -2.73; O 177: -2.19 -1.41 -2.04; O 108: -1.08 -2.27 2.17; O 112: -2.65 1.58 -1.51; Ga 40: 0.18 1.98 -3.10; Ga 36: -2.48 0.28 -2.77; O 94: 0.03 0.35 3.72; Ga 66: -1.45 1.38 3.30; O 152: -1.38 -3.65 -0.41; Ga 65: 3.02 1.82 1.77; Ga 64: 2.36 -3.16 0.21", "atoms": [{"line": "O 1s of atom 79", "is": "the most changed O within 4 Å", "neighbours_(and_how_many_O_each_metal_has)": "Ga at 1.93 Å (4 O), In at 2.08 Å (5 O), In at 2.22 Å (6 O), In at 2.32 Å (6 O)", "from_the_defect_Å": 2.05, "in_the_perfect_film": "Ga at 1.84 Å (4 O), In at 2.08 Å (6 O), In at 2.23 Å (7 O), In at 2.37 Å (6 O)", "moved_from_there_Å": 0.46, "initial-state_shift_in_r²SCAN_eV": 0.65, "of_which_the_change_from_the_perfect_film_eV": 0.68, "shift_with_the_hole_eV": {"r²SCAN": 0.52, "LAK": 0.52, "HSE06": 0.54}}, {"line": "Ga 2p of atom 64", "is": "the most changed metal within 4 Å", "neighbours": "O at 1.81, 1.82, 1.87 and 1.93 Å; nearest metal Ga at 2.91 Å", "from_the_defect_Å": 3.95, "in_the_perfect_film": "O at 1.81, 1.82, 1.84 and 1.85 Å; nearest metal Ga at 2.99 Å", "moved_from_there_Å": 0.37, "initial-state_shift_in_r²SCAN_eV": -0.05, "of_which_the_change_from_the_perfect_film_eV": 0.34, "shift_with_the_hole_eV": {"r²SCAN": -0.09, "LAK": -0.11, "HSE06": -0.1}}], "other_atoms_within_4_Å": {"columns": "the atom (and its neighbours), its distance from the defect in Å, its initial-state shift in r²SCAN, and the change in that from the perfect film, in eV", "rows": ["O 132 (In2Ga) 2.02 -0.55 -0.17", "O 163 (In2Ga, was In3Ga) 2.07 0.01 -0.03", "In 18 (6 O) 2.07 -0.32 -0.18", "In 1 (6 O, was 7 O) 2.24 -0.09 -0.31", "O 158 (In2Ga, was In3Ga) 2.44 -0.09 -0.07", "In 33 (5 O) 2.50 -0.10 -0.09", "In 22 (5 O, was 6 O) 2.68 0.60 0.07", "O 165 (In4) 3.19 0.26 0.09", "O 177 (InGa2) 3.30 0.59 0.08", "O 108 (In2Ga) 3.32 -0.25 -0.08", "O 112 (In2Ga) 3.43 -0.13 0.11", "Ga 40 (4 O) 3.69 0.10 -0.09", "Ga 36 (4 O) 3.73 -0.20 -0.05", "O 94 (InGa2) 3.74 -0.33 -0.58", "Ga 66 (5 O) 3.86 -0.12 -0.06", "O 152 (In2Ga, was In3Ga) 3.92 0.21 -0.30", "Ga 65 (4 O, was 5 O) 3.94 0.17 0.01"]}, "initial-state_shifts_in_r²SCAN_of_the_cell's_107_O": {"mean_change_from_the_perfect_film_of_the_10_within_4_Å_eV": -0.03, "greatest_eV": {"here": 0.87, "at_the_same_sites_in_the_perfect_film": 0.99}, "number_over_+0.8_eV": {"here": 2, "at_the_same_sites_in_the_perfect_film": 1}}, "rough_addition_to_the_shifts_beside_the_defect_if_it_were_alone,_with_no_background_or_free_carriers,_as_a_point_charge_in_the_film's_calculated_static_permittivity_eV": 0.39, "mean_seconds_for_one_hole_on_16_vCPUs,_with_the_last_two_starting_from_r²SCAN's_orbitals": {"the start in PBEsol": 356, "r²SCAN": 580, "LAK": 734, "HSE06": 3440}, "run_times": ["r²SCAN ground state, with core levels and field gradients, in VASP, 2 runs (179 to 180 atoms): 787 to 800 s each on 16 vCPUs (AMD EPYC).", "single points with a core hole in r²SCAN, then LAK, then HSE06, in VASP, 2 runs (179 atoms): 4,162 to 6,062 s each on 16 vCPUs (AMD EPYC).", "LAK ground state, with core levels and field gradients, in VASP (179 atoms): 905 s on 16 vCPUs (AMD EPYC).", "HSE06 ground state, with core levels and field gradients, in VASP (179 atoms): 3,363 s on 16 vCPUs (AMD EPYC)."]}